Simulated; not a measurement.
{"formula": "GeAs", "space_group": "R3m", "property": "lattice thermal conductivity", "of": {"temperature_K": 600}, "method": {"name": "the phonons' Boltzmann equation with three-phonon, four-phonon and isotope scattering but none by electrons, and wave-like tunnelling between branches, on forces from r²SCAN+rVV10", "program": "The DFT code, phono3py 4.13 and FourPhonon 1.3, with our own scripts for the force constants", "known_error": "In our test of r²SCAN+rVV10 near 300 K on 14 crystals of layers or chains, and none of molecules, it was typically a factor of 1.4 from the measured value, and mostly too high. None of those was a metal or a magnet, or held hydrogen."}, "notes": ["The conductivity is a mean over directions, for the perfect lattice as it is at 0 K, whether or not that survives to this temperature.", "The force constants were fitted to the forces in 150 randomly displaced supercells, without the long-range forces of Born charges, which need a gap.", "Across weak bonds the value is the least sure: in three layered crystals, other random supercells moved it by 11 to 24%, and the ratio of the best direction to the worst by up to 37%.", "The strongest bonds set the cubic forces' share, which says little of a loosely held atom.", "The carriers' medians are weighted by the heat that each mode carries, and that of the free path needn't be the product of the other two. These medians follow whichever modes still carry the heat, so more scattering can raise them.", "The carriers' speed along a direction is only its part that way, and the figures that name no direction are of the mean.", "Branches are counted from the lowest at each wavevector.", "The phonons' mesh has 3,969 wavevectors, and a listed mode's share of the heat is that of all its equivalent wavevectors together. The modes nearest Γ also stand for the longer waves that the mesh misses, so their shares, and those of the lowest frequencies, depend on the mesh. The four-phonon rates are sampled at random, so the lifetime and share of a mode that is scattered mostly that way can be far off.", "The grains' walls are taken to scatter every phonon. The values by axis within one grain include tunnelling.", "An element's sites are numbered in the order in which the structure lists them.", "The heat capacity and the diffusivity too are the vibrations' alone.", "The supercells' electrons are smeared by 0.2 eV, which weakens any anomaly that comes from the Fermi surface.", "Wavevectors q are in the reciprocal axes of the conventional cell."], "caution": "The crystal's structure or ground state is in some doubt; see the notes after the results.", "structure": {"cell": {"a": 3.765, "c": 23.579}, "sites": [["Ge", "3a", 0, 0, 0], ["Ge", "3a", 0, 0, 0.104], ["As", "3a", 0, 0, 0.2858], ["As", "3a", 0, 0, 0.485]], "relaxed_in": "r²SCAN+rVV10", "starting_structure": "a calculated one from the Alexandria database"}, "values": {"conductivity_W_per_m_K": 14, "conductivity_by_axis_W_per_m_K": {"a": 20, "b": 20, "c": 1.5}, "isotopically_pure_conductivity_W_per_m_K": 14, "conductivity_in_100_nm_grains_W_per_m_K": 7.6, "conductivity_by_axis_within_one_100_nm_grain_W_per_m_K": {"a": 11, "b": 11, "c": 0.64}, "frequency_below_which_heat_is_carried_in_100_nm_grains_cm-1": {"50%": 74, "90%": 116}, "percent_of_heat_by_the_lowest_three_branches_in_100_nm_grains": 66, "lattice_thermal_diffusivity_mm2_per_s": 8.1, "isochoric_heat_capacity_MJ_per_m3_K": 1.69, "heat_carriers": {"median_free_path_nm": 67, "median_speed_km_per_s": 2.4, "median_lifetime_ps": 25, "percent_of_heat_capacity_that_carries_half_the_heat": 3.0}, "heat_carriers_along_the_best_direction": {"median_speed_km_per_s": 2.0, "median_lifetime_ps": 24, "percent_of_heat_capacity_that_carries_half_the_heat": 2.0}, "heat_carriers_along_the_worst_direction": {"median_speed_km_per_s": 1.2, "median_lifetime_ps": 78, "percent_of_heat_capacity_that_carries_half_the_heat": 0.09}, "frequency_below_which_heat_is_carried_cm-1": {"50%": 62, "90%": 108}, "percent_of_heat_by_frequency_cm-1": {"0 to 20": 7, "20 to 40": 21, "40 to 60": 18, "60 to 80": 25, "80 to 100": 14, "100 to 120": 10, "120 to 140": 3, "over 140": 2}, "percent_of_heat_by_branch": {"1": 14, "2": 32, "3": 29, "4": 13, "5": 11, "6": 1, "7 to 12": 1}, "modes_that_carry_the_most_heat": [{"branch": 3, "at": "q = (1/21, 0, 0)", "equivalent_wavevectors": 6, "frequency_cm-1": 25, "speed_km_per_s": 5.0, "lifetime_ps": 150, "percent_of_heat": 3.7}, {"branch": 3, "at": "q = (0, 1/21, 1/3)", "equivalent_wavevectors": 6, "frequency_cm-1": 25, "speed_km_per_s": 4.7, "lifetime_ps": 150, "percent_of_heat": 2.7}, {"branch": 3, "at": "q = (1/21, 0, 1/3)", "equivalent_wavevectors": 6, "frequency_cm-1": 27, "speed_km_per_s": 4.8, "lifetime_ps": 90, "percent_of_heat": 1.7}, {"branch": 2, "at": "q = (1/21, 0, 0)", "equivalent_wavevectors": 6, "frequency_cm-1": 15, "speed_km_per_s": 3.0, "lifetime_ps": 170, "percent_of_heat": 1.5}, {"branch": 3, "at": "q = (1/21, 1/21, 1/3)", "equivalent_wavevectors": 12, "frequency_cm-1": 43, "speed_km_per_s": 4.6, "lifetime_ps": 48, "percent_of_heat": 1.3}, {"branch": 2, "at": "q = (1/21, 0, 1/3)", "equivalent_wavevectors": 6, "frequency_cm-1": 15, "speed_km_per_s": 2.7, "lifetime_ps": 160, "percent_of_heat": 0.9}, {"branch": 3, "at": "q = (1/21, 1/21, 0)", "equivalent_wavevectors": 6, "frequency_cm-1": 42, "speed_km_per_s": 4.7, "lifetime_ps": 57, "percent_of_heat": 0.9}, {"branch": 3, "at": "q = (1/21, 1/21, 2/3)", "equivalent_wavevectors": 12, "frequency_cm-1": 44, "speed_km_per_s": 4.3, "lifetime_ps": 36, "percent_of_heat": 0.8}], "heat_capacity_weighted_anharmonic_linewidth_percent_of_frequency": 1.4, "cubic_forces_at_classical_thermal_displacements_percent_of_harmonic": 21, "four_phonon_percent_of_heat_carrying_phonons_scattering": 17, "tunnelling_percent_of_conductivity": 0}, "ground_state": {"method": "r²SCAN+rVV10", "program": "dft", "energy_above_hull_meV_per_atom": 20, "magnetic_order": "none"}, "notes_on_the_results": {"notes": ["In r²SCAN+rVV10 the crystal has no gap, or one of under 0.1 eV. Heat that electrons carry, which is most of a good metal's, is left out, and so is their scattering of phonons. In our test, InAs, InSb and black phosphorus, whose calculated gaps are under 0.1 eV, came within 13% of their measured conductivities. Cu, TiC and θ-TaN came within 15% of the lattice's part in published calculations that have that scattering, but W was 4 times as high. Al was about 2 to 3.5 times as high as published even without it. TiN, HfN, TaC and NbC, which were checked for their high values, were 4 to 9 times as high as published lattice parts.", "The conductivity would be 27% higher without four-phonon scattering, and 10% lower in the relaxation-time approximation.", "Our own correction for the longest sound waves, which phono3py's mesh samples poorly, gives 6% of the conductivity.", "By the fitted force constants, the lowest optical mode at Γ is 58 cm⁻¹, moving the atoms mostly perpendicular to c, with 52% of its kinetic energy on As (26% on As2 and 26% on As1) and 48% on Ge (24% on Ge1 and 24% on Ge2); and the lowest mode of the waves that double the cell, at q = (0, 0, 3/2), is 22 cm⁻¹, moving the atoms mostly perpendicular to c, with 50% of its kinetic energy on As (26% on As1 and 24% on As2) and 50% on Ge (26% on Ge1 and 24% on Ge2). Under 40 cm⁻¹ the fit can be off by tens of cm⁻¹, and can hide a weak instability. A mode can be low because its atoms are heavy, so these shares needn't show which atom is held most loosely.", "A separate calculation of its harmonic spectrum, by frozen waves, found no imaginary mode at its own wavevectors.", "The remaining notes are on the crystal's structure and ground state.", "The crystal's relaxation began in space group Cm with 4 atoms in the primitive cell, and ended within 0.03 Å of the higher symmetry of space group R3m.", "The crystal lies 20 meV per atom above another structure of this formula, one from the Materials Project in space group C2/m.", "The ground state's bands, in r²SCAN+rVV10, touch or overlap only slightly, and that functional can close a real gap."]}, "run_times": {"this_property": ["Drawing of randomly displaced supercells: 1 s on 4 vCPUs (Intel Xeon).", "r²SCAN+rVV10 single point, 154 runs: from 10 s (20 atoms, 36 k-points) to 70 s (32 atoms, 72 k-points) on 16 vCPUs (Intel Xeon), summing to 57 min.", "phono3py and FourPhonon, phonon Boltzmann transport with three-phonon scattering and randomly sampled four-phonon processes, after a fit of force constants to given forces (4 atoms, 3,969 three-phonon q-points): 4.4 min on 16 vCPUs (Intel Xeon).", "Together these used 16 vCPU-hours."]}}